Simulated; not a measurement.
{"formula": "AgZn2InTe4", "space_group": "I-42m", "property": "point defect", "of": {"defect": "F on Te's site"}, "method": {"name": "r²SCAN+rVV10 supercell at one k-point, searched from several starting structures in PBEsol, corrected for its size, and set against HSE06's band edges", "program": "VASP 6.6.1, with our DFT code for the band edges and the permittivity, and pydefect 0.10.1 for the correction"}, "notes": ["Charges from +1 to −1 were calculated, in a supercell of 48 atoms whose images lie 11.7 Å apart. There, at one mean-value k-point, away from Γ, VASP relaxed eleven defect structures with PBEsol, and then, with r²SCAN+rVV10, the best at each charge that the defect held. A relaxation stops, often at its first step in the second functional, once it is predicted to gain under 4 meV more in the first or 8 meV in the second, and that gain is counted. One that runs out of steps may have up to 50 meV left. The size correction (after Kumagai and Oba) uses a static permittivity of 11.1 to 11.4 by axis.", "F₂ is taken as no richer than at 1000 K and 1 bar, and all else is at 0 K.", "Only the nearest neighbours are listed, so longer bonds may be left out.", "The remaining notes are on the crystal's structure and ground state.", "r²SCAN+rVV10 puts Cu's and Ag's filled d levels too high, so such a compound's gap is typically 0.6 to 1.1 eV too narrow, and can close.", "With spin–orbit coupling a gap in r²SCAN+rVV10 is usually too narrow, so it needn't be nearer the real one than the gap without."], "values": {"host_band_gap_eV": 1.53, "stable_charges": [1, -1], "transition_levels": [{"charges": "+1/-1", "above_valence_band_eV": 0.71, "below_conduction_band_eV": 0.82}], "formation_energy_with_fermi_level_at_valence_band_top_eV": {"+1": 1.07, "0": 2.16, "-1": 2.49}, "formation_energy_with_fermi_level_in_mid_gap_eV": 1.73, "growth_for_these_energies": {"favours_the_defect": "most", "chemical_potentials_from_elements_at_0_K_eV": {"F": -3.58, "Te": -0.36}, "in_equilibrium_with": ["the phases into which the crystal would decompose, in its place", "elemental Ag", "solid ZnTe from the Materials Project", "solid AgInTe₂ from the Materials Project", "solid InF₃ from the Materials Project", "solid ZnIn₂Te₄ from the Materials Project"]}, "capture_of_a_carrier": {"charge_before": 0, "captures": "hole", "zero_phonon_line_eV": 1.09, "relaxation_energy_eV": 0.62, "mean_phonon_energy_meV": 18, "huang_rhys_factor": 33.6, "classical_barrier_to_nonradiative_capture_eV": 0.09, "emission_peak_if_radiative_eV": 0.47, "emission_width_at_300_K_eV": 0.43}}, "structure": {"cell": {"a": 6.259, "c": 12.526}, "sites": [["Ag", "2a", 0, 0, 0], ["Zn", "4d", 0, 0.5, 0.25], ["In", "2b", 0, 0, 0.5], ["Te", "8i", 0.2472, 0.2472, 0.1335]], "relaxed_in": "r²SCAN+rVV10", "starting_structure": "a calculated one from the Materials Project"}, "ground_state": {"method": "r²SCAN+rVV10", "program": "our DFT code", "energy_above_hull_meV_per_atom": 10, "magnetic_order": "none"}, "notes_on_the_results": {"notes": ["Aligned by the mean electrostatic potential, HSE06's valence-band top lies 0.26 eV below r²SCAN+rVV10's, and its conduction-band bottom 0.20 eV above r²SCAN+rVV10's, whose gap is 1.07 eV with the supercell's settings. These values leave out spin–orbit coupling, which narrows the ground state's gap by 0.24 eV. Unless it is said below, a deep level stays put while those edges move, so its depth changes by that edge's shift.", "The level (+1/−1) takes more than one electron at once (negative U), and there the charge 0 lies 0.38 eV higher.", "At a charge of +1, it has 1 Zn at 2.02 Å and 1 In at 2.17 Å, where Te had 2 Zn at 2.65 Å, 1 Ag at 2.75 Å and 1 In at 2.79 Å (of which 1 Ag is now 3.76 Å away and 1 Zn is now 4.19 Å away), and lies 1.1 Å off the site, and one Zn atom has moved 0.7 Å away from the defect's site. At a charge of −1, it has 2 Zn at 2.04 Å and 1 In at 2.90 Å, where Te had 2 Zn at 2.65 Å, 1 Ag at 2.75 Å and 1 In at 2.79 Å (of which 1 Ag is now 3.37 Å away), and lies 1.2 Å off the site, and one In atom has moved 1.1 Å towards the defect's site.", "These energies put the crystal 10 meV per atom above its competing phases of other formulas, which is within the functional's error, so it is taken as level with them, which narrows the chemical potentials' range or fixes them.", "At a charge of 0 the defect can capture a hole from the valence-band top, which frees 1.09 eV. The atoms then move, by 9.9 amu^½ Å in mass-weighted distance, and give 0.62 eV to phonons, so the emission peaks at 0.47 eV. Of that relaxation, 0.03 eV is the correction for the cell's size, mostly for the ions' polarisation beyond it. The motion and its forces are only those within the cell. By the forces that set off that motion, the phonons' mean energy is 18 meV, and so the Huang–Rhys factor is 34. That makes the band 0.25 eV wide at half its height in the cold, and 0.43 eV at 300 K. The two states' parabolas cross 0.09 eV up, which is the classical barrier to capture without light. Any error in HSE06's gap passes into these energies. This capture is at the level (+1/0), 1.09 eV above the valence-band top and 0.44 eV below the conduction-band bottom. That isn't among the levels above, since the state at a charge of 0 misses being stable by 0.38 eV where it comes nearest. In that state, with one unpaired electron and 40% of the atoms' spin on one In, it has 1 Zn at 1.94 Å and 1 In at 2.26 Å, where Te had 2 Zn at 2.65 Å, 1 Ag at 2.75 Å and 1 In at 2.79 Å (of which 1 Ag is now 3.55 Å away and 1 Zn is now 3.91 Å away), and lies 0.9 Å off the site. Stiff modes rule the phonons' mean energy, so the Huang–Rhys factor is a lower bound. In our tests in GaN, this method's emission peaks were 0.15 to 0.9 eV too low."], "on_the_method": {"known_error": "Twenty donors' levels were 0.15 eV from measured ones on average, but the seven deeper than 0.1 eV were 0.4 off and the worst 1.4; formation energies were 0.5 eV off for Schottky and Frenkel pairs, nearly all in halides, and a like calculation of neutral oxygen vacancies was 0.8 eV off."}}, "run_times": {"this_property": ["Our DFT code, r²SCAN single point, 2 runs (8 atoms): 7 s (36 k-points) and 28 s (147 k-points) on 4 vCPUs.", "Our DFT code, r²SCAN single point with band energies, 2 runs (8 atoms, 36 k-points): 11 s (bands at 10 k-points) and 14 s (bands at 39 k-points) on 4 vCPUs (Intel Xeon 6975P-C).", "Our DFT code, HSE06 single point with band energies (8 atoms, 75 k-points, bands at 3 k-points): 88 s on 16 vCPUs (AMD EPYC).", "Our DFT code, r²SCAN single point with band energies (8 atoms, 75 k-points, bands at 4 k-points): 11 s on 4 vCPUs (AMD EPYC).", "Our DFT code, r²SCAN DFPT Γ-point phonons, permittivity and Born charges with their ground state (8 atoms, 5×5×5 k-mesh, 7×7×7 k-mesh for the density and further k-points of its own for the field's response): 1.7 min on 16 vCPUs (AMD EPYC).", "pydefect, finite-size charge corrections, 12 runs: 2 to 3 s each on 4 vCPUs, summing to 30 s.", "Its runs, timed or not, include those on the perfect crystal, and any on an element, but not those behind its hull of competing phases."]}}